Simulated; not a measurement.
{"formula": "Sc2Co3Ir", "space_group": "R-3m", "property": "magnetic ground state among collinear orders", "method": {"name": "r²SCAN", "program": "dft", "known_error": "On metals of V to Ni other than oxides and halides in our tests, it told rightly whether a magnet has a net moment or is an antiferromagnet in 82 of 96, made strong magnets' net moments 14% too large on average, and gave moments to 13 of 22 that have no magnetic order. Its competing phases and elements may have used any of our builds. Put on one zero, their energies agreed within 0.13 meV per atom in nine of ten, but about one magnetic run in fifty ended in another state."}, "notes": ["The moments are spins alone, and a site's is that within a sphere whose radius is about 0.4 of its atom's shortest bond.", "The values with spin–orbit coupling rest on a further run, with no atom moved and the spins started along c. All the others leave it out.", "Moments that are too large can reverse the polarisation's sign, as they do in iron.", "r²SCAN puts the magnetic metals Cr, Fe and Co too low in energy beside many of their compounds, so one that has been made can seem unstable, most of all where that element is among its competing phases.", "In our tests r²SCAN made most magnetic metals' net moments too large, a few by over half. A weak moment can be several times too large, and even a large one may not be real."], "caution": "Some of these results are doubtful; see the notes after them.", "values": {"magnetic_order": "ferromagnetic", "kind_of_order_is_decided_in_this_method": true, "net_moment_μB_per_formula_unit": 4.03, "magnetisation_T": 0.54, "site_moments_μB": {"Sc": -0.3, "Co": 1.74, "Ir": 0.23}, "spin_polarisation_at_fermi_level_percent": -61, "with_spin_orbit": {"sizes_of_spin_moments_μB": {"Sc": 0.3, "Co": 1.75, "Ir": 0.24}, "net_spin_moment_μB_per_formula_unit": 4.1}, "without_it_on_the_same_k_points": {"sizes_of_spin_moments_μB": {"Sc": 0.3, "Co": 1.75, "Ir": 0.24}, "net_spin_moment_μB_per_formula_unit": 4.1}, "list_of_orders": [{"order": "parallel spins", "energy_meV_per_magnetic_atom": 0}, {"order": "spins opposed in none of the Co–Co pairs at 2.40 Å and all at 4.58 Å", "energy_meV_per_magnetic_atom": 2.6}, {"order": "spins opposed in 1/3 of the Co–Co pairs at 2.40 Å and 1/3 at 4.58 Å", "energy_meV_per_magnetic_atom": 121}, {"order": "spins opposed in 1/3 of the Co–Co pairs at 2.40 Å and 2/3 at 4.58 Å", "energy_meV_per_magnetic_atom": 128}]}, "structure": {"cell": {"a": 4.797, "c": 13.105}, "sites": [["Sc", "6c", 0, 0, 0.382], ["Co", "9d", 0.5, 0, 0.5], ["Ir", "3a", 0, 0, 0]], "relaxed_in": "r²SCAN", "starting_structure": "a calculated one from the Alexandria database"}, "ground_state": {"method": "r²SCAN", "program": "dft", "energy_above_hull_meV_per_atom": 18}, "notes_on_the_results": {"notes": ["By their coarse meshes of k-points, the list's energies can be several meV off.", "The polarisation is averaged over about 0.1 eV, and is negative since it favours the minority spin.", "The opposed moments on Sc are too small to count in the order's name, and over 0.5 μB they would make it ferrimagnetic.", "This is the lowest state found from 11 collinear starts. The list's distances and energies, per Co, are from rougher runs with fewer k-points, on the structure relaxed from parallel spins. With the two compared states relaxed and with the full k-points, the best other state lies 5.5 meV per Co higher. The list leaves out further states, from +139 up."]}}